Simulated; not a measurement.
{"formula": "SrGd2F8", "space_group": "C2/m", "property": "Mössbauer parameters", "of": {"nucleus": "155Gd"}, "method": {"name": "r²SCAN", "program": "dft", "known_error": "In our tests its isomer shifts missed 17 measured ones by 0.02 mm/s on average, of a range of 0.7."}, "notes": ["The parameters are for atoms at rest. Velocities are for the γ ray of 86.5 keV. The coupling is eQVzz, for the ground level's tabulated quadrupole moment Q of +1270 mb (Stone, IAEA, INDC(NDS)-0833, 2021).", "The isomer shift is against a source in SmPd₃, from the density at the nucleus by a straight line that is fitted to the measured shifts of 17 sites. Thirteen of those sites are in closely related silicides, and none is in an oxide. In our tests on three metals, Vzz was 0.4 to 1.6 times the measured one.", "Spin–orbit coupling is left out, which can move the gradients at and beside Gd. In our tests it moved some heavy elements' by next to nothing, and Bi's in Bi₂Se₃ by over half.", "The gradients are those of the magnetic state, whose order, uneven filling of the orbitals or slight distortion can give a site a gradient or an asymmetry that the structure's symmetry forbids.", "The remaining notes are on the crystal's structure and ground state.", "The gap of a halide in r²SCAN is typically 25 to 35% too narrow, by our tests.", "r²SCAN can choose the wrong magnetic order, or give one to a crystal that really has none."], "caution": "The crystal's structure or ground state is in some doubt; see the notes after the results.", "structure": {"cell": {"a": 6.989, "b": 10.38, "c": 4.256, "beta": 102.39}, "sites": [["Sr", "2a", 0, 0, 0], ["Gd", "4h", 0, 0.3217, 0.5], ["F", "4g", 0, 0.2433, 0], ["F", "4i", 0.3752, 0, 0.201], ["F", "8j", 0.1885, 0.1343, 0.5729]], "relaxed_in": "r²SCAN", "starting_structure": "a calculated one, made by putting other elements into a structure from the Materials Project or the Crystallography Open Database and relaxing it with the learned potential PET-OMat"}, "values": {"sites": {"Gd": {"isomer_shift_mm_per_s": 0.6, "quadrupole_coupling_mm_per_s": 4.92, "Vzz_1e21_V_per_m2": 11.2, "asymmetry": 0.12, "Vzz_axis": "at 51° to its shortest bond (to F)"}}}, "ground_state": {"method": "r²SCAN", "program": "dft", "energy_above_hull_meV_per_atom": 26, "magnetic_order": "antiferromagnetic", "kind_of_order_is_decided_in_this_method": false}, "notes_on_the_results": {"notes": ["No hyperfine field is given, since in our tests at Eu and Gd its contact part was 3 to 8 times the whole measured field.", "The remaining notes are on the crystal's structure and ground state.", "The magnetic order is undecided, since the lowest states are too close to rank with confidence.", "The gap depends on the order: in r²SCAN and on the same k-points, another state, with a net moment of 14.0 μB per formula unit, has a gap that is 0.11 eV narrower."]}, "run_times": {"this_property": ["r²SCAN single point with electric field gradients (11 atoms, 270 k-points, spin-polarised): 48 s on 16 vCPUs (Intel Xeon)."]}}